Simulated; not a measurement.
{"formula": "Ba2MgNpO6", "space_group": "Fm-3m", "property": "electric field gradients and quadrupole couplings", "method": {"name": "r²SCAN+U (U = 1 eV on Np)", "program": "dft", "known_error": "In our tests on 74 crystals, none a known magnet or with a U, 83 quadrupole couplings lay typically 10% from the measured ones, but small ones can be far off, and in four salts with nearly degenerate d orbitals Fe's Mössbauer splittings were mostly 1.6 to 3 times too large."}, "notes": ["The gradients are for atoms at rest. Vzz is the tensor's principal value of largest size. A coupling is the size of eQVzz/h, for the isotope's tabulated quadrupole moment Q (Stone, IAEA, INDC(NDS)-0833, 2021).", "Spin–orbit coupling is left out, which can move the gradients at and beside Np. In our tests it moved some heavy elements' by next to nothing, and Bi's in Bi₂Se₃ by over half.", "The gradients are those of the magnetic state, whose order, uneven filling of the orbitals or slight distortion can give a site a gradient or an asymmetry that the structure's symmetry forbids. Where it makes a site's atoms differ, the largest is given. An NQR line leaves out the hyperfine field of that order, which would split it.", "The remaining notes are on the crystal's structure and ground state.", "The ground state's moments on neptunium are the spins alone, without the orbital moments that spin–orbit coupling brings. The real moments on neptunium, and their order, may be quite different, or they may vanish.", "With spin–orbit coupling a gap in r²SCAN+U is usually too narrow, so it needn't be nearer the real one than the gap without.", "r²SCAN+U can choose the wrong magnetic order, or give one to a crystal that really has none."], "caution": "The crystal's structure or ground state is in some doubt; see the notes after the results.", "values": {"sites": {"Ba": {"Vzz_1e21_V_per_m2": 0.0}, "Mg": {"Vzz_1e21_V_per_m2": 0.0}, "Np": {"Vzz_1e21_V_per_m2": null}, "O": {"Vzz_1e21_V_per_m2": 2.07, "asymmetry": 0.0, "Vzz_axis": "along ⟨100⟩ (along its bonds to Mg and Np)", "isotope": "17O", "quadrupole_coupling_size_MHz": 1.28, "highest_NQR_line_MHz": 0.384}}}, "structure": {"cell": {"a": 8.357}, "sites": [["Ba", "8c", 0.25, 0.25, 0.25], ["Mg", "4a", 0, 0, 0], ["Np", "4b", 0.5, 0.5, 0.5], ["O", "24e", 0.2528, 0, 0]], "relaxed_in": "r²SCAN+U (U = 1 eV on Np)", "starting_structure": "a calculated one from the Alexandria database"}, "ground_state": {"method": "r²SCAN+U", "program": "dft", "energy_above_hull_meV_per_atom": 0, "magnetic_order": "antiferromagnetic"}, "notes_on_the_results": {"notes": ["In 10²¹ V/m², Vzz comes out as +0.02 (asymmetry 0.00) at Np. That isn't given as a value, since the f shell may be partly filled, and this calculation can't be relied on for which of its orbitals are filled.", "Among the atoms of O, Vzz lies along 3 different directions.", "By Löwdin's projections, O's p orbital along the axis of Vzz holds 1.59 electrons, and the two across it 1.66 each on average. These counts move charge from anions to cations, so they compare only between sites with like neighbours, and to about 0.03 electron. In our tests an imbalance of under 0.2 electron followed the gradient poorly.", "The remaining notes are on the crystal's structure and ground state.", "The electrons with a U may settle in several states, and this is the lowest that a search found in this cell."]}, "run_times": {"this_property": ["r²SCAN+U single point with electric field gradients (20 atoms, 216 k-points, spin-polarised): 49 s on 16 vCPUs (Intel Xeon).", "r²SCAN+U single point (20 atoms, 216 k-points, spin-polarised): 29 s on 16 vCPUs (Intel Xeon).", "Together these used 21 vCPU-minutes."]}}